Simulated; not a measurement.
{"formula": "Mg2ZnSeS2", "space_group": "Cmc2_1", "property": "Seebeck coefficient against doping and temperature", "of": {"carriers": "electrons"}, "method": {"name": "Boltzmann equation at a constant relaxation time, on r²SCAN's bands with spin–orbit coupling", "program": "The DFT code and BoltzTraP2 26.3.1"}, "notes": ["BoltzTraP2 interpolated the bands from 100 k-points that symmetry leaves distinct, and misses further points near the edges by about 1 meV.", "Each mass is that of one parabolic band with as many electrons and the same conductivity or Seebeck coefficient.", "The values without an axis are for grains of all orientations side by side.", "While one sign of carrier conducts, the coefficient depends on how the relaxation time changes with energy, and not on its length. The second set of values has scattering in proportion to the density of states, which in doped crystals missed measurements by more, nearly always falling short, and sometimes had the wrong sign.", "The highest power factor is sought among the dopings of 10¹⁷ to 10²¹ per cm³ that give the coefficient the carriers' own sign, and leave the Fermi level within 0.5 eV of the gap.", "Doping only moves the Fermi level in the static crystal's bands, which is crude at 10²¹ per cm³. Phonon drag and polarons are left out, and whether the crystal can be so doped or so heated isn't calculated.", "The remaining notes are on the crystal's structure and ground state.", "The gap in r²SCAN is typically 20 to 30% too narrow, by our tests."], "caution": "Some of these results are doubtful; see the notes after them.", "values": {"net_doping_per_cm3": [1e+18, 1e+19, 1e+20, 1e+21], "seebeck_coefficient_microvolt_per_K": {"300 K": [-309, -132, -35, null], "600 K": [-399, -209, -68, null], "900 K": [-454, -260, -100, null]}, "seebeck_coefficient_with_scattering_by_density_of_states_microvolt_per_K": {"300 K": [-260, -95, -17, null], "600 K": [-348, -162, -36, null], "900 K": [-399, -208, -55, null]}, "seebeck_coefficient_by_axis_microvolt_per_K": {"a": {"300 K": [-309, -132, -35, null], "600 K": [-399, -209, -68, null], "900 K": [-453, -260, -100, null]}, "b": {"300 K": [-309, -132, -35, null], "600 K": [-399, -209, -68, null], "900 K": [-454, -260, -100, null]}, "c": {"300 K": [-309, -132, -35, null], "600 K": [-399, -209, -69, null], "900 K": [-454, -260, -101, null]}}, "conductivity_over_relaxation_time_1e18_per_ohm_m_s": {"300 K": [0.12, 1.1, 9.8, null], "600 K": [0.11, 1.1, 9.6, null], "900 K": [0.11, 1.0, 9.3, null]}, "conductivity_over_relaxation_time_by_axis_1e18_per_ohm_m_s": {"a": {"300 K": [0.11, 1.1, 9.6, null], "600 K": [0.11, 1.1, 9.4, null], "900 K": [0.1, 1.0, 9.1, null]}, "b": {"300 K": [0.11, 1.1, 9.5, null], "600 K": [0.11, 1.1, 9.4, null], "900 K": [0.1, 1.0, 9.1, null]}, "c": {"300 K": [0.12, 1.2, 10, null], "600 K": [0.12, 1.1, 10, null], "900 K": [0.11, 1.1, 9.8, null]}}, "fermi_level_above_the_conduction_band_bottom_eV": {"300 K": [-0.02, 0.06, 0.3, null], "600 K": [-0.11, 0.03, 0.29, null], "900 K": [-0.21, -0.02, 0.28, null]}, "conductivity_mass_in_electron_masses": {"300 K": [0.24, 0.25, 0.29, null], "600 K": [0.25, 0.26, 0.29, null], "900 K": [0.27, 0.27, 0.3, null]}, "seebeck_mass_in_electron_masses": {"300 K": [0.24, 0.24, 0.25, null], "600 K": [0.24, 0.24, 0.25, null], "900 K": [0.24, 0.25, 0.26, null]}, "highest_power_factor_over_relaxation_time_1e10_W_per_m_K2_s": {"300 K": 2.0, "600 K": 5.4, "900 K": 9.8}, "doping_at_that_power_factor_per_cm3": {"300 K": 1e+19, "600 K": 3e+19, "900 K": 5e+19}, "seebeck_coefficient_at_that_power_factor_microvolt_per_K": {"300 K": -130, "600 K": -135, "900 K": -135}, "gap_of_these_bands_eV": 3.32}, "structure": {"cell": {"a": 11.991, "b": 6.971, "c": 6.532}, "sites": [["Mg", "8b", 0.1706, 0.1625, 0], ["Zn", "4a", 0, 0.3251, 0.4845], ["Se", "4a", 0, 0.3421, 0.8607], ["S", "8b", 0.163, 0.1692, 0.3759]], "relaxed_in": "r²SCAN", "starting_structure": "a calculated one from the Alexandria database"}, "ground_state": {"method": "r²SCAN", "program": "dft", "energy_above_hull_meV_per_atom": 36, "magnetic_order": "none"}, "notes_on_the_results": {"notes": ["The bands have a gap of 3.32 eV, against a gap of 3.38 eV without spin–orbit coupling.", "Within 0.3 eV of their bottom, the conduction bands have minima at Γ (one valley).", "A null Seebeck coefficient at one doping is where the Fermi level would lie over 0.5 eV beyond the gap, which wasn't calculated."], "on_the_method": {"known_error": "In our only tests with gaps over 1 eV in r²SCAN, on three oxides and TiCoSb, whose gaps reach 2.2 eV, it fell short of all 14 measured coefficients, typically by a third."}}, "run_times": {"this_property": ["r²SCAN+SOC single point with band energies, 3 runs (12 atoms, 36 k-points): from 26 s (bands at 36 k-points) to 30 s (bands at 29 k-points) on 16 vCPUs (AMD EPYC), summing to 85 s.", "BoltzTraP2, band interpolation and Boltzmann transport (12 atoms, 20 bands, 100 irreducible k-points): 5 s on 4 vCPUs (Intel Xeon).", "BoltzTraP2, band interpolation and search for valleys (12 atoms, 20 bands, 100 irreducible k-points): 2 s on 4 vCPUs (Intel Xeon).", "Together these used 23 vCPU-minutes."]}}